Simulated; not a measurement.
{"formula": "Sc2Se", "space_group": "Cmcm", "property": "electric field gradients and quadrupole couplings", "method": {"name": "r²SCAN", "program": "dft", "known_error": "In our tests on 74 crystals, 83 quadrupole couplings of various elements lay typically 10% from the measured ones, and within 25% four times in five, though small ones can be far off."}, "notes": ["The gradients are for atoms at rest. Vzz is the tensor's principal value of largest size. A coupling is the size of eQVzz/h, for the isotope's tabulated quadrupole moment Q (Stone, IAEA, INDC(NDS)-0833, 2021). A site's number counts its element's sites in the structure's order."], "caution": "Some of these results are doubtful; see the notes after them.", "values": {"sites": {"Sc1": {"Vzz_1e21_V_per_m2": -2.38, "asymmetry": 0.28, "Vzz_axis": "along b", "isotope": "45Sc", "quadrupole_coupling_size_MHz": 12.7, "highest_NQR_line_MHz": 2.69}, "Sc2": {"Vzz_1e21_V_per_m2": 1.81, "asymmetry": 0.24, "Vzz_axis": "along c", "isotope": "45Sc", "quadrupole_coupling_size_MHz": 9.61, "highest_NQR_line_MHz": 2.05}, "Se": {"Vzz_1e21_V_per_m2": -3.44, "asymmetry": 0.54}}}, "structure": {"cell": {"a": 3.615, "b": 13.735, "c": 5.441}, "sites": [["Sc", "4c", 0, 0.0537, 0.25], ["Sc", "4c", 0, 0.3474, 0.25], ["Se", "4c", 0, 0.697, 0.25]], "relaxed_in": "r²SCAN", "starting_structure": "a calculated one from the Alexandria database"}, "ground_state": {"method": "r²SCAN", "program": "dft", "energy_above_hull_meV_per_atom": 59, "magnetic_order": "none"}, "notes_on_the_results": {"notes": ["At Se, a coarser mesh of k-points may change the gradient by up to a quarter, or by 0.04 × 10²¹ V/m² where it is small.", "The remaining notes are on the crystal's structure and ground state.", "Another structure of this formula, one built by analogy with a form of Sc₂Te, in space group Pnma, lies 34 meV per atom below the crystal."]}, "run_times": {"this_property": ["r²SCAN single point with electric field gradients, 2 runs (6 atoms): 13 s (1,512 k-points) and 17 s (2,880 k-points) on 16 vCPUs (AMD EPYC)."]}}